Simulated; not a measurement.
{"formula": "Cu2MgIn2S5", "space_group": "Cm", "property": "surface energy and band edges", "of": {"face": "(2 0 -1)", "terminations": ["half a plane of Cu, with S at 0.72 Å and Cu at 1.02 Å beneath it as cut", "half a plane of Cu, with S at 0.11 Å beneath it as cut"]}, "method": {"name": "r²SCAN on a slab", "program": "dft"}, "notes": ["The cut leaves half of one plane on each side, and a face that ends in a whole plane can have very different values.", "The cut breaks 9.9 Cu–S (2.30 to 2.35 Å) and 2.5 Mg–S (2.50 Å) bonds per nm², for the two new faces together.", "The slab's two sides differ, so its energy and stress are their means, and any pair of numbers is in the order of the terminations.", "The slab is bare and stoichiometric. A learned potential (PET-OMat) chose its cut.", "The remaining notes are on the crystal's structure and ground state.", "r²SCAN puts Cu's and Ag's filled d levels too high, so such a compound's gap is typically 0.6 to 1.1 eV too narrow, and can close."], "caution": "Some of these results are doubtful; see the notes after them.", "values": {"mean_surface_energy_J_per_m2": null, "ionisation_energy_eV": null, "electron_affinity_eV": null}, "structure": {"cell": {"a": 20.493, "b": 3.955, "c": 5.513, "beta": 105.53}, "sites": [["Cu", "2a", 0, 0, 0], ["Cu", "2a", 0.1956, 0, 0.1993], ["Mg", "2a", 0.4039, 0, 0.4137], ["In", "2a", 0.596, 0, 0.6058], ["In", "2a", 0.7974, 0, 0.8161], ["S", "2a", 0.0983, 0, 0.3319], ["S", "2a", 0.2946, 0, 0.5332], ["S", "2a", 0.4984, 0, 0.7833], ["S", "2a", 0.6975, 0, 0.9841], ["S", "2a", 0.904, 0, 0.1547]], "relaxed_in": "r²SCAN", "starting_structure": "a calculated one, made by putting other elements into a structure from the Materials Project or the Crystallography Open Database and relaxing it with the learned potential PET-OMat", "slab": {"atoms": 80, "thickness_A": 21.2, "surface_cell": {"a": 7.91, "b": 10.44, "gamma": 79.1}}}, "ground_state": {"method": "r²SCAN", "program": "dft", "energy_above_hull_meV_per_atom": 23, "magnetic_order": "none"}, "notes_on_the_results": {"notes": ["As cut, the slab seems to have an electric field inside, from a polar cut or from charge that passes between its sides, and it wasn't relaxed. Another termination of this face needn't have one. Such a field tilts a slab's levels, and makes its energy depend on its thickness. So its figures are unreliable, and none is given as a value."], "on_the_method": {"known_error": "None applies, since it gives no value."}}, "run_times": {"this_property": ["The learned potential PET-OMat, first guess at the structure, which DFT may not use (10 atoms): 9 s on 4 vCPUs (Intel Xeon).", "The learned potential PET-OMat, screening and relaxations of candidate slabs, 5 runs (at most 128 atoms): from 34 s (1 face) to 6.3 min (15 faces) on 16 vCPUs, summing to 11 min.", "r²SCAN single point, 26 runs: from 10 s (20 atoms, 84 k-points) to 5.5 min (80 atoms, 42 k-points, cell with vacuum) on 16 vCPUs, summing to 50 min.", "r²SCAN single point, 2 runs (10 atoms, 192 k-points): 22 to 30 s each on 4 vCPUs (AMD EPYC).", "r²SCAN single point, 2 runs: 42 s (10 atoms, 162 k-points) and 2.1 min (60 atoms, 9 k-points, cell with vacuum) on 4 vCPUs.", "r²SCAN single point, 2 runs: 12 s (20 atoms, 84 k-points) and 43 s (10 atoms, 980 k-points) on 16 vCPUs (AMD EPYC).", "r²SCAN relaxation in a fixed cell (60 atoms, 6 k-points, cell with vacuum, 5 steps): 60 s on 16 vCPUs (AMD EPYC).", "r²SCAN relaxation in a fixed cell, 4 runs (cell with vacuum): from 85 s (60 atoms, 20 k-points, 5 steps) to 3.9 min (80 atoms, 20 k-points, 8 steps) on 16 vCPUs, summing to 9.8 min.", "r²SCAN single point with band energies, 2 runs (cell with vacuum): 2.0 min (90 atoms, 9 k-points, bands at 14 k-points) and 5.0 min (80 atoms, 42 k-points, bands at 17 k-points) on 16 vCPUs (AMD EPYC).", "r²SCAN single point with band energies, 2 runs (10 atoms, 100 k-points, bands at 1 k-point): 11 to 16 s each on 4 vCPUs.", "HSE06 single point, 3 runs: from 26 s (10 atoms, 100 k-points) to 5.5 min (60 atoms, 4 k-points, cell with vacuum) on 16 vCPUs, summing to 10 min.", "Together these used 24 vCPU-hours.", "These runs were for 8 cuts of its faces together."]}}